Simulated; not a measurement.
{"formula": "Rb2Ce2Te5", "space_group": "Cmce", "property": "Bader charges", "method": {"name": "r²SCAN+rVV10, with Bader's analysis of the density", "program": "our DFT code", "known_error": "In our tests on over 100 crystals, our DFT code's and VASP's mean charges of an element differed by 0.01 e in the median, and by about 0.3 e at most, in perchlorates, where our DFT code's match a calculation with all the electrons."}, "notes": ["Sites are numbered by element in the order of the structure's list, and are given only where an element's atoms differ by 0.05 e or more.", "A Bader charge is not an oxidation state: in a salt it's usually smaller, and in an alloy it also counts how the atoms share the space.", "Our own script averages the atoms' charges, and gives any maximum of the density on a bond between two like atoms of a non-metal or metalloid to those atoms.", "The values leave out spin–orbit coupling.", "The remaining notes are on the crystal's structure and ground state.", "r²SCAN leaves the 4f electron of trivalent Ce at the Fermi level, which can make an insulator a metal. A partly filled 4f shell has several states in r²SCAN, and a calculation can end in one that is up to 0.1 eV per atom above the lowest.", "The ground state's two gaps alone don't show whether spin–orbit coupling has inverted the bands.", "With spin–orbit coupling a gap in r²SCAN+rVV10 is usually too narrow, unless the bands are inverted, so it needn't be nearer the real one than the gap without."], "caution": "The crystal's structure or ground state is in some doubt; see the notes after the results.", "values": {"mean_charges_e": {"Rb": 0.78, "Ce": 1.66, "Te": -0.98}, "charges_of_unlike_sites_e": {"Te1": -0.9, "Te2": -1.0}, "mean_basin_volumes_Å3": {"Rb": 29.6, "Ce": 21.1, "Te": 44.3}}, "structure": {"cell": {"a": 17.632, "b": 8.578, "c": 8.586}, "sites": [["Rb", "8d", 0.2053, 0, 0], ["Ce", "8f", 0, 0.1595, 0.3406], ["Te", "4a", 0, 0, 0], ["Te", "16g", 0.1133, 0.1454, 0.6453]], "relaxed_in": "r²SCAN+rVV10", "starting_structure": "a calculated one from the Alexandria database"}, "ground_state": {"method": "r²SCAN+rVV10", "program": "our DFT code", "energy_above_hull_meV_per_atom": 106, "magnetic_order": "none"}, "notes_on_the_results": {"notes": ["The remaining notes are on the crystal's structure and ground state.", "In r²SCAN+rVV10, a gap as narrow as this crystal's is often half the real one, or less.", "Its Ce comes out tetravalent, with no moment, which is doubtful in a compound without N, O, F or Cl: in our tests Ce was trivalent in all 30 such compounds that had a gap and a measured structure, though most of their formulas ask for that. So the real crystal, if it exists, may have moments on Ce, and then a narrower gap or none, whatever the method's usual error."]}, "run_times": {"this_property": ["Our DFT code, r²SCAN+rVV10 single point with Bader charges (18 atoms, 108 k-points): 57 s on 16 vCPUs (Intel Xeon)."]}}